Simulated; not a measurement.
{"formula": "Ti2V3C4", "space_group": "C2/m", "property": "electric field gradients and quadrupole couplings", "method": {"name": "r²SCAN", "program": "dft", "known_error": "In our tests on 74 crystals, 83 quadrupole couplings of various elements lay typically 10% from the measured ones, and within 25% four times in five, though small ones can be far off."}, "notes": ["The gradients are for atoms at rest. Vzz is the tensor's principal value of largest size. A coupling is the size of eQVzz/h, for the isotope's tabulated quadrupole moment Q (Stone, IAEA, INDC(NDS)-0833, 2021). A site's number counts its element's sites in the structure's order."], "caution": "Some of these results are doubtful; see the notes after them.", "values": {"sites": {"Ti": {"Vzz_1e21_V_per_m2": -3.93, "asymmetry": 0.54, "isotope": "49Ti", "quadrupole_coupling_size_MHz": 23.5, "highest_NQR_line_MHz": 4.87}, "V1": {"Vzz_1e21_V_per_m2": -3.02, "asymmetry": 0.07, "Vzz_axis": "towards a neighbouring C", "isotope": "51V", "quadrupole_coupling_size_MHz": 3.8, "highest_NQR_line_MHz": 0.814}, "V2": {"Vzz_1e21_V_per_m2": -1.01, "asymmetry": 0.98, "isotope": "51V", "quadrupole_coupling_size_MHz": 1.27, "highest_NQR_line_MHz": 0.243}, "C1": {"Vzz_1e21_V_per_m2": 0.52, "asymmetry": 0.47}, "C2": {"Vzz_1e21_V_per_m2": -0.67, "asymmetry": 0.26}}}, "structure": {"cell": {"a": 9.797, "b": 2.959, "c": 7.273, "beta": 118.83}, "sites": [["Ti", "4i", 0.3968, 0, 0.6092], ["V", "2a", 0, 0, 0], ["V", "4i", 0.2117, 0, 0.8185], ["C", "4i", 0.2018, 0, 0.2977], ["C", "4i", 0.3971, 0, 0.0988]], "relaxed_in": "r²SCAN", "starting_structure": "a calculated one from the Alexandria database"}, "ground_state": {"method": "r²SCAN", "program": "dft", "energy_above_hull_meV_per_atom": 43, "magnetic_order": "none"}, "notes_on_the_results": {"notes": ["By Löwdin's projections, V1's d orbitals hold 3.79 electrons, and dxy + dx²−y² − (dxz + dyz)/2 − dz² is −0.20, with z along the axis of Vzz; V2's d orbitals hold 3.81 electrons, and dxy + dx²−y² − (dxz + dyz)/2 − dz² is +0.05, with z along the axis of Vzz. These counts move charge from anions to cations, so they compare only between sites with like neighbours, and to about 0.03 electron. A positive imbalance makes Vzz more positive, but uneven p orbitals, which aren't counted, often outweigh it.", "At Ti, C1 and C2, a coarser mesh of k-points may change the gradient by up to a quarter, or by 0.04 × 10²¹ V/m² where it is small.", "Where the asymmetry is near 1, Vzz's sign and axis say little."]}, "run_times": {"this_property": ["r²SCAN single point with electric field gradients, 2 runs (9 atoms): 13 s (2,100 k-points) and 27 s (4,563 k-points) on 16 vCPUs (AMD EPYC).", "r²SCAN single point (9 atoms, 960 k-points): 11 s on 16 vCPUs (AMD EPYC).", "Together these used 14 vCPU-minutes."]}}